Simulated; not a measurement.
{"formula": "LaNiBN", "space_group": "P4/nmm", "property": "a calculation that gave no result", "of": {"calculation": "the vibrations' shifts with pressure"}, "method": {"name": "the vibrations' shifts with pressure, for the crystal as relaxed in r²SCAN", "program": "dft"}, "caution": "Some of these results are doubtful; see the notes after them.", "structure": {"origin_choice": 2, "cell": {"a": 3.736, "c": 7.437}, "sites": [["La", "2c", 0.25, 0.25, 0.3231], ["Ni", "2a", 0.75, 0.25, 0], ["B", "2c", 0.25, 0.25, 0.8589], ["N", "2c", 0.25, 0.25, 0.6645]], "relaxed_in": "r²SCAN", "starting_structure": "a calculated one from the Materials Project"}, "ground_state": {"method": "r²SCAN", "program": "dft", "energy_above_hull_meV_per_atom": 4, "magnetic_order": "none"}, "notes_on_the_results": {"notes": ["No shifts with pressure are given, since the cell's shape doesn't follow smoothly."]}, "run_times": {"this_calculation": ["r²SCAN relaxation in a fixed cell, 7 runs (8 atoms, 968 k-points): from 12 s (4 steps) to 14 s (5 steps) on 16 vCPUs (AMD EPYC), summing to 87 s."]}}